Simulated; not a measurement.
{"formula": "CrMnCoGa", "space_group": "F-43m", "property": "magnetic moments under pressure", "method": {"name": "r²SCAN, from cells of slightly less and more volume with the shape and atoms relaxed, at 0 K", "program": "dft", "known_error": "In our tests of r²SCAN on three strongly magnetic metals, the net moment's fall with pressure was within 12% of the measured one in two of them, but three times too small in YFe₂, and in 29 crystals whose d ln m/d ln V was 1 or more, another meta-GGA found no magnetic order in half, and typically differed by a factor of two in the rest."}, "notes": ["r²SCAN can give V, Cr or Mn moments that are too large, or that the real metal lacks, and may then make it far too soft. In one test, on ten metals in which a third or more of the atoms were of those elements and had at least 1 μB, three bulk moduli were 24 to 43% below the measured ones, and the rest within 18%.", "The remaining notes are on the crystal's structure and ground state.", "r²SCAN can give a metal moments that are too large, or that the real one lacks, and can choose the wrong order."], "values": {"log_moment_slope_with_log_volume": 0.96, "hydrostatic_bulk_modulus_GPa": 124}, "structure": {"cell": {"a": 5.902}, "sites": [["Cr", "4a", 0, 0, 0], ["Mn", "4c", 0.25, 0.25, 0.25], ["Co", "4b", 0.5, 0.5, 0.5], ["Ga", "4d", 0.75, 0.75, 0.75]], "relaxed_in": "r²SCAN", "starting_structure": "a calculated one from the Alexandria database"}, "ground_state": {"method": "r²SCAN", "program": "dft", "energy_above_hull_meV_per_atom": 0, "magnetic_order": "ferrimagnetic"}, "notes_on_the_results": {"notes": ["With 2% less and more volume (steps of 0.02 in ln V), and the shape and atoms relaxed, in the same magnetic order, the pressure changes by +2.59 and −2.35 GPa, which is a bulk modulus of 124 GPa.", "The integral of the spin density's size, which is 2.08 μB per atom, changes by −1.95% when squeezed and by +1.90% when stretched, so d ln m/d ln V is 0.96. The net moment changes by −0.008 and +0.010 μB per formula unit."]}, "run_times": {"this_property": ["r²SCAN relaxation in a fixed cell, 3 runs (4 atoms, 16×16×16 k-mesh, spin-polarised, 1 step): 11 to 15 s each on 16 vCPUs (Intel Xeon), summing to 38 s."]}}